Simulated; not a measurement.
{"formula": "AgSnSbTe3", "space_group": "P2_1/m", "property": "refractive index and optical absorption", "method": {"name": "r²SCAN+rVV10 by independent particles, moved to HSE06's gap, without excitons, local fields, phonons or spin–orbit coupling", "program": "dft", "known_error": "In our tests on 54 crystals with direct gaps over 1.2 eV, it missed the refractive index measured below the gap by 3% on average, while Abbe numbers were about a quarter too high, and absorption near the edge was often only half the measured."}, "notes": ["If p, d or f levels of Sb and Te form a band edge, spin–orbit coupling mixes them, which can shrink the spread between polarisations.", "The onsets share the error of HSE06's gap. In our tests on 80 compounds of Cu or Ag, HSE06 missed the measured gap by 0.35 eV on average, and was usually too narrow.", "Coordinates of k are in the reciprocal axes of the conventional cell.", "The remaining notes are on the crystal's structure and ground state.", "r²SCAN+rVV10 puts Cu's and Ag's filled d levels too high, so such a compound's gap is typically 0.6 to 1.1 eV too narrow, and can close."], "caution": "Some of these results are doubtful; see the notes after them.", "structure": {"cell": {"a": 8.74, "b": 4.293, "c": 9.81, "beta": 101.67}, "sites": [["Ag", "2e", 0.0689, 0.25, 0.0848], ["Sn", "2e", 0.2038, 0.25, 0.7818], ["Sb", "2e", 0.6805, 0.25, 0.6323], ["Te", "2e", 0.0871, 0.25, 0.3733], ["Te", "2e", 0.5782, 0.25, 0.3327], ["Te", "2e", 0.7304, 0.25, 0.9831]], "relaxed_in": "r²SCAN+rVV10", "starting_structure": "a calculated one from the Alexandria database"}, "values": {"refractive_index_at_long_wavelengths": 5.27, "electronic_permittivity": 27.7, "refractive_index_at_589_nm": 4.06, "refractive_index_at_589_nm_by_polarisation": {"along b": 4.02, "at 5° from a": 3.57, "nearly perpendicular to the ab plane": 4.96}, "birefringence_at_long_wavelengths": 1.259, "birefringence_at_589_nm": 1.385, "abbe_number": null, "onset_of_direct_absorption_at_1_per_μm_eV": 0.93, "onset_above_band_gap_eV": 0.34, "onset_of_direct_absorption_at_10_per_μm_eV": 1.16, "direct_absorption_at_589_nm_per_μm": 80, "efficiency_of_an_ideal_solar_cell_0.5_μm_thick_by_direct_absorption_percent": 15.0}, "ground_state": {"method": "r²SCAN+rVV10", "program": "dft", "energy_above_hull_meV_per_atom": 52, "magnetic_order": "none"}, "notes_on_the_results": {"notes": ["Every transition is moved up by 0.24 eV, which makes the least direct gap 0.92 eV, as in HSE06. The band gap in HSE06 is 0.59 eV, and without phonons nothing is absorbed between the two.", "The transition across r²SCAN+rVV10's least direct gap, at a point near k = (0.01, 0.39, −0.3), is allowed: its Kane energy 2|p|²/m is 2.11 eV, as a mean over polarisations.", "Some polarisation reaches 1 per μm at 0.92 eV, and at 1.02 eV all of them do, a spread of 0.11 eV. The first polarisation lies perpendicular to the bc plane and the last along c, 88° apart.", "Up to 8 eV, the mean ε₂, smoothed by 0.1 eV, has a peak of 47 at 1.7 eV.", "Light of 589 nm lies above the direct gap, so the index there is the real part of a complex one, which we haven't tested and which can change fast with the wavelength. The mean index doesn't rise from 656 nm to 486, where it is 4.71 and 3.54, so it has no Abbe number.", "Sunlight (AM1.5G) offers 62.8 mA/cm² above the band gap of 0.59 eV, of which a film 500 nm thick on a mirror, with no reflection at its front, absorbs 51.4 by direct transitions. With only the radiative loss of a perfect absorber with that gap, a film's efficiency would be 15.0%.", "Spin–orbit coupling, which is left out, narrows the least direct gap by 0.10 eV, and may move the onsets by as much."]}, "run_times": {"this_property": ["HSE06 single point with band energies (12 atoms, 48 k-points, bands at 10 k-points): 43 s on 16 vCPUs (AMD EPYC).", "HSE06 single point (12 atoms, 48 k-points): 27 s on 16 vCPUs (AMD EPYC).", "r²SCAN+rVV10 single point with independent-particle optics (12 atoms, 96 k-points, 48-point k-mesh for the optics, 160 bands, k·p interpolation between the k-points): 40 s on 16 vCPUs (AMD EPYC).", "r²SCAN+rVV10 single point with independent-particle optics (12 atoms, 96 k-points, 1 k-point for the optics, 20 empty bands): 20 s on 16 vCPUs (AMD EPYC).", "Together these used 35 vCPU-minutes."]}}